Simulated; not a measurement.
{"formula": "CrBr3", "space_group": "R-3", "property": "the optical frequencies, with the atoms that move in each", "method": {"name": "lattice dynamics at Γ, starting from the crystal as relaxed in MS2", "program": "VASP 6.6.1", "run_in": "MS2", "as_run": ["VASP calculated the vibrations at Γ from displacements in MS2, for the relaxed crystal, in its magnetic order."], "in_general": "The harmonic frequencies at the zone centre of the primitive cell are calculated in the ground state's own method and magnetic order, for a metal or an insulator. They leave out the longitudinal shift, anharmonicity and the rest of the zone, so they can't show that a crystal is stable. Against 15 or more crystals' measurements, r²SCAN's and HSE06's highest frequency was typically 2 or 3% off, more if soft. Our DFT code gives the force constants, or VASP the forces on displaced atoms, from which our own scripts take them. The scripts impose the crystal's symmetry and the acoustic sum rule, and find the modes.", "caveats": ["It is sometimes given in P3, a subgroup of this structure's R-3."]}, "notes": ["VASP calculated the vibrations at Γ from displacements in MS2, for the relaxed crystal, in its magnetic order."], "structure": {"cell": {"a": 6.382, "c": 19.718}, "sites": [["Cr", "6c", 0, 0, 0.1666], ["Br", "18f", -0.0236, 0.31, 0.0941]], "relaxed_in": "MS2", "starting_structure": "a measured one from the Crystallography Open Database"}, "values": {"lowest_optical_vibration_at_Γ_in_cm⁻¹": 69, "highest_vibration_at_Γ_without_the_longitudinal_shift_in_cm⁻¹": 311}, "notes_on_the_results": {"notes": ["Optical vibrations at Γ in cm⁻¹, each with the element that has the largest share of its kinetic energy: 69 (×2, 100% Br), 78 (97% Br), 100 (100% Br), 107 (×2, 96% Br), 118 (77% Br), 140 (×2, 88% Br), 150 (×2, 97% Br), 156 (×2, 100% Br), 179 (100% Br), 182 (100% Br), 240 (77% Cr), 256 (×2, 78% Cr), 278 (×2, 85% Cr), 311 (80% Cr). In a polar crystal these are the transverse frequencies.", "Each element's frequency in cm⁻¹, if one of its atoms moved in every primitive cell, all in step, with the other atoms held, as a root mean square over sites and directions: Cr 247 and Br 136. The root mean square of all the frequencies at Γ, with the three acoustic ones as zero, is 171 cm⁻¹."]}, "run_times": {"this_calculation": ["VASP, MS2 forces in one displaced cell for Γ phonons, 8 runs (8 atoms, 81 k-points, spin-polarised): 4.6 to 8.9 min each on 16 vCPUs, summing to 50 min."]}}